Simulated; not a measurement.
{"formula": "SrMgGa3", "space_group": "Cmcm", "property": "Bader charges", "method": {"name": "r²SCAN, with Bader's analysis of the density", "program": "our DFT code", "known_error": "In our tests on over 100 crystals, our DFT code's and VASP's mean charges of an element differed by 0.01 e in the median, and by about 0.3 e at most, in perchlorates, where our DFT code's match a calculation with all the electrons."}, "notes": ["Sites are numbered by element in the order of the structure's list, and are given only where an element's atoms differ by 0.05 e or more.", "A Bader charge is not an oxidation state: in a salt it's usually smaller, and in an alloy it also counts how the atoms share the space.", "Our own script averages the atoms' charges, and gives any maximum of the density on a bond between two like atoms of a non-metal or metalloid to those atoms.", "Electrons between the atoms, as in an electride, count as an atom's unless the density has a maximum there."], "structure": {"cell": {"a": 4.496, "b": 24.446, "c": 4.256}, "sites": [["Sr", "4c", 0, 0.0781, 0.25], ["Mg", "4c", 0, 0.7947, 0.25], ["Ga", "4c", 0, 0.3708, 0.25], ["Ga", "4c", 0, 0.4744, 0.25], ["Ga", "4c", 0, 0.6833, 0.25]], "relaxed_in": "r²SCAN", "starting_structure": "a calculated one from the Alexandria database"}, "values": {"mean_charges_e": {"Sr": 1.35, "Mg": 1.46, "Ga": -0.94}, "charges_of_unlike_sites_e": {"Ga1": -0.99, "Ga2": -0.67, "Ga3": -1.16}, "mean_basin_volumes_Å3": {"Sr": 19.7, "Mg": 9.0, "Ga": 29.4}}, "ground_state": {"method": "r²SCAN", "program": "our DFT code", "energy_above_hull_meV_per_atom": 56, "magnetic_order": "none"}, "notes_on_the_results": {"notes": ["The remaining notes are on the crystal's structure and ground state.", "The crystal lies 56 meV per atom above another structure of this formula, one built by analogy with a form of SrMgIn₃, in space group I-4m2."]}, "run_times": {"this_property": ["Our DFT code, r²SCAN single point with Bader charges (10 atoms, 384 k-points): 78 s on 4 vCPUs (Intel Xeon)."]}}